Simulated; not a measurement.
{"formula": "Zr2O(PO4)2", "space_group": "C2/m", "property": "Bader charges", "method": {"name": "r²SCAN, with Bader's analysis of the density", "program": "our DFT code", "known_error": "In our tests on over 100 crystals, our DFT code's and VASP's mean charges of an element differed by 0.01 e in the median, and by about 0.3 e at most, in perchlorates, where our DFT code's match a calculation with all the electrons."}, "notes": ["Sites are numbered by element in the order of the structure's list, and are given only where an element's atoms differ by 0.05 e or more.", "A Bader charge is not an oxidation state: in a salt it's usually smaller, and in an alloy it also counts how the atoms share the space.", "Our own script averages the atoms' charges, and gives any maximum of the density on a bond between two like atoms of a non-metal or metalloid to those atoms.", "The remaining notes are on the crystal's structure and ground state.", "The gap in r²SCAN is typically 20 to 30% too narrow, by our tests."], "structure": {"cell": {"a": 13.786, "b": 6.624, "c": 10.148, "beta": 131.63}, "sites": [["Zr", "4i", 0.0569, 0, 0.4021], ["Zr", "4i", 0.3157, 0, 0.8643], ["P", "4i", 0.1702, 0, 0.0422], ["P", "4i", 0.4072, 0, 0.6648], ["O", "4i", 0.0341, 0, 0.8576], ["O", "4i", 0.1138, 0, 0.656], ["O", "4i", 0.2673, 0, 0.5972], ["O", "4i", 0.2727, 0, 0.0243], ["O", "4i", 0.4842, 0, 0.8661], ["O", "8j", 0.0701, 0.3116, 0.3953], ["O", "8j", 0.1851, 0.1892, 0.1409]], "relaxed_in": "r²SCAN", "starting_structure": "a calculated one from the Materials Project"}, "values": {"mean_charges_e": {"Zr": 2.78, "P": 3.91, "O": -1.49}, "charges_of_unlike_sites_e": {"O1": -1.5, "O2": -1.3, "O3": -1.53, "O4": -1.5, "O5": -1.52, "O6": -1.51, "O7": -1.5}, "mean_basin_volumes_Å3": {"Zr": 10.2, "P": 2.8, "O": 16.1}}, "ground_state": {"method": "r²SCAN", "program": "our DFT code", "energy_above_hull_meV_per_atom": 0, "magnetic_order": "none"}, "run_times": {"this_property": ["Our DFT code, r²SCAN single point with Bader charges (26 atoms, 108 k-points): 12 s on 16 vCPUs (AMD EPYC)."]}}